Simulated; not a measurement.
{"formula": "Sr2CaWO6", "space_group": "C2/m", "property": "effective masses", "method": {"name": "r²SCAN without spin–orbit coupling or phonons, as the bare bands' conductivity masses, averaged over each edge's carriers at 300 K", "program": "The DFT code and BoltzTraP2 26.3.1", "known_error": "We have no test on bands as narrow as its holes', whose masses depend strongly on the functional, and whose real carriers often hop as small polarons, while in our tests the electrons' masses of 12 semiconductors were 8% off HSE06's."}, "notes": ["A carrier's mass is the harmonic mean over directions.", "The distance to the next band is the least at one k-point, among the states within 0.1 eV of the edge.", "Coordinates of k are in the reciprocal axes of the conventional cell.", "The remaining notes are on the crystal's structure and ground state.", "In a wide-gap oxide of Ti, V, Nb, Ta, Mo or W, the gap in r²SCAN is typically 0 to 15% below the measured edge of absorption, by our tests."], "values": {"electron_mass_mₑ": 1.1, "electron_masses_by_direction_mₑ": {"along b": 0.7, "at 6° from c": 0.92, "at 6° from the normal to the bc plane": 4.4}, "electron_density_of_states_mass_mₑ": 1.4, "effective_density_of_conduction_states_at_300_K_per_cm3": 4.3e+19, "conduction_bottom_at": "zone-boundary point k = (1, 0, 0)", "distance_to_the_next_conduction_band_eV": 0.6, "hole_mass_mₑ": 3.8, "hole_masses_by_direction_mₑ": {"at 10° from [10−1]": 2.2, "at 24° from [101]": 5.6, "along b": 6.0}, "hole_density_of_states_mass_mₑ": 4.9, "effective_density_of_valence_states_at_300_K_per_cm3": 2.7e+20, "valence_top_at": "zone-boundary point k = (0, 0, 0.5)", "distance_to_the_next_valence_band_eV": 0.08}, "structure": {"cell": {"a": 9.969, "b": 5.79, "c": 5.857, "beta": 124.79}, "sites": [["Sr", "4i", 0.2473, 0, 0.7343], ["Ca", "2a", 0, 0, 0], ["W", "2d", 0, 0.5, 0.5], ["O", "4i", 0.2752, 0, 0.1858], ["O", "8j", 0.0503, 0.267, 0.3253]], "relaxed_in": "r²SCAN", "starting_structure": "a calculated one from the Alexandria database"}, "ground_state": {"method": "r²SCAN", "program": "dft", "energy_above_hull_meV_per_atom": 10, "magnetic_order": "none"}, "notes_on_the_results": {"notes": ["The remaining notes are on the crystal's structure and ground state.", "The crystal lies 10 meV per atom above another structure of this formula, a measured one (COD 2104688) in space group P2_1/c."]}, "run_times": {"this_property": ["r²SCAN single point with band energies (10 atoms, 4×4×4 k-mesh, bands at 100 k-points): 15 s on 4 vCPUs (AMD EPYC).", "r²SCAN single point with band energies, 4 runs (10 atoms, 4×4×4 k-mesh): from 7 s (bands at 263 k-points) to 10 s (bands at 320 k-points) on 16 vCPUs (AMD EPYC), summing to 35 s.", "BoltzTraP2, band interpolation and Boltzmann transport (10 atoms, 9 bands, 618 irreducible k-points): 14 s on 4 vCPUs (AMD EPYC).", "Together these used 11 vCPU-minutes."]}}